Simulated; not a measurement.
{"material": "amorphous Al₄₆La₃₆Hf₁₈ oxide", "nominal_atomic_percent": {"Al": 17.76, "Hf": 6.95, "La": 13.9, "O": 61.39}, "how_its_cells_were_made": "The learned potential PET-MAD-S 1.6 cooled 6 melts of about 101 atoms (starting temperature 3500 to 4000 K) at 78 to 89 K/ps, with its pressure corrected to DFT's, to 45% of their starting temperature, and then to 300 K in a few ps. VASP, in r²SCAN+rVV10 without spin, then relaxed each glass's atoms and volume at 0 K. Springs kept the hot anions from pairing. So fast a quench leaves more disorder than a real glass has, and the composition may really crystallise or unmix.", "cell": "Number 3 of 6. One cell's values scatter about the glass's.", "atoms_in_the_cell": {"Al": 18, "Hf": 7, "La": 14, "O": 62}, "structure": {"method": "A learned potential's quench, last relaxed in r²SCAN+rVV10 by our DFT code.", "cubic_cell_side_angstrom": 11.009, "positions_angstrom": {"Al": [[8.85, 10.56, 3.22], [0.47, 1.16, 2.41], [8.59, 3.84, 10.79], [1.87, 4.68, 6.82], [0.27, 3.88, 3.43], [10.72, 0.25, 8.08], [8.04, 7.65, 3.54], [2.32, 9.67, 3.11], [4.98, 3.67, 6.81], [6.78, 1.22, 1.13], [9.77, 1.48, 5.28], [7.74, 6.68, 0.65], [0.43, 2.46, 10.42], [4.83, 6.46, 10.67], [8.11, 3.83, 2.92], [3.01, 10.94, 8.86], [3.36, 4.05, 9.46], [6.52, 5.62, 5.09]], "Hf": [[4.9, 10.99, 6.75], [5.12, 8.57, 4.77], [7.43, 5.72, 8.39], [5.91, 1.46, 3.99], [1.82, 4.94, 1.05], [9.87, 3.43, 8.02], [2.03, 8.66, 10.65]], "La": [[1.36, 9.31, 6.31], [10.24, 6.02, 5.55], [6.34, 1.86, 9.22], [3.36, 1.34, 1.1], [8.4, 9.54, 6.38], [6.35, 9.08, 9.12], [3.57, 7.18, 7.8], [10.22, 7.6, 8.98], [10.93, 7.91, 2.05], [5.35, 4.29, 1.93], [2.66, 6.33, 4.25], [5.69, 9.28, 1.41], [2.52, 2.11, 4.9], [9.39, 10.8, 0.02]], "O": [[5.34, 2.1, 5.99], [5.37, 0.49, 2.2], [1.4, 6.7, 0.25], [8.71, 6.95, 2.11], [2.55, 5.15, 8.42], [9.58, 4.19, 3.71], [6.75, 4.39, 3.89], [1.49, 6.37, 6.37], [8.13, 2.02, 0.08], [6.53, 8.4, 3.32], [9.53, 10.06, 8.64], [9.11, 8.97, 3.97], [4.28, 2.49, 3.4], [5.07, 6.49, 4.67], [7.8, 10.74, 1.84], [7.94, 6.68, 5.0], [5.92, 8.84, 6.6], [3.82, 5.04, 10.86], [2.05, 0.43, 2.97], [7.61, 8.38, 0.0], [1.26, 8.55, 4.01], [6.73, 0.04, 7.75], [8.41, 5.86, 10.23], [3.36, 8.16, 5.73], [4.83, 3.65, 8.57], [5.66, 6.48, 9.12], [8.41, 0.59, 4.57], [4.03, 8.0, 10.56], [5.68, 10.68, 4.84], [10.29, 8.13, 6.61], [5.98, 6.47, 0.97], [9.16, 2.65, 6.41], [10.46, 1.67, 9.09], [10.9, 8.9, 10.86], [1.6, 8.18, 8.69], [5.38, 2.44, 0.45], [7.93, 7.62, 8.06], [3.99, 9.64, 8.12], [1.39, 10.92, 8.24], [3.05, 0.09, 5.77], [3.26, 5.19, 2.33], [10.48, 0.21, 6.32], [2.92, 10.6, 10.57], [7.95, 3.71, 9.04], [10.37, 10.76, 2.41], [1.24, 3.06, 2.15], [0.4, 1.19, 0.59], [0.63, 5.6, 2.63], [1.18, 4.32, 4.89], [7.23, 2.28, 2.64], [7.89, 4.5, 1.29], [10.37, 3.85, 10.47], [3.96, 9.1, 3.2], [10.98, 1.95, 4.02], [6.32, 4.9, 6.7], [0.69, 3.53, 7.39], [9.44, 5.41, 7.62], [1.91, 9.08, 1.55], [3.46, 4.17, 6.08], [4.11, 1.16, 8.32], [2.12, 3.14, 10.46], [6.37, 10.99, 10.69]]}}, "density": {"method": "The volume that VASP's r²SCAN+rVV10 gave after the learned potential's quench.", "known_error": "It was 4% from the measured density (root mean square) in 45 oxide glasses and dense films.", "g_per_cm3": 5.81}, "thermal_conductivity": {"method": "Calculated by the harmonic theory of Allen and Feldman, in r²SCAN+rVV10 without spin, by our plane-wave PAW DFT code. That relaxed the cell's atoms again at its volume, to 0.003 eV/Å, and found its force constants by perturbation theory, at 500 eV and Γ. They were interpolated to 4×4×4 wavevectors, with the long-ranged forces of the Born charges. A mode's diffusivity sums its couplings to the others by the heat flux, and we gave that sum's delta function a Gaussian's standard deviation of 1.1 meV, which is four spacings of the lower half of the modes. The modes have Bose–Einstein statistics, and the structure is frozen at every temperature. Anharmonicity, the long free paths of sound waves, any electrons' heat and a film's interfaces are left out.", "known_error": "It usually reads low, and it failed its check on films. For about 55 bulk oxide glasses at room temperature, it gave a median 0.8 of the measured value, and 0.65 to 1.1 for eight in ten. About a quarter of those were measured as diffusivities, which we multiplied by our own heat capacities. For 19 oxide and nitride films the median was 0.8 too, but that range was 0.5 to 1.6, and it predicted the changes between one laboratory's films no better than assuming none. In–Zn and In–Ga–Zn oxides read 0.45 to 0.75, and no oxide of Hf or Zr could be checked. Other temperatures are nearly unchecked, and the cold values can be much lower still, as Si₃N₄'s was at 100 K.", "at_300_k_w_per_m_k": 0.845, "along_x_y_and_z_at_300_k_w_per_m_k": [0.799, 0.838, 0.898], "by_temperature_w_per_m_k": {"100 K": 0.397, "150 K": 0.568, "200 K": 0.693, "250 K": 0.782, "300 K": 0.845, "400 K": 0.923, "500 K": 0.966, "600 K": 0.992}}, "dielectric_response": {"method": "Perturbation theory in r²SCAN+rVV10 by our DFT code, on a shifted 2×2×2 mesh, with the ions' part from the harmonic modes at Γ. One soft mode can dominate that part in a cell.", "known_error": "These weren't themselves checked against measurements. In 356 oxide cells both constants were a median 2% above those of a method in VASP, whose static constant erred by about 25% against measured oxides. That one was 1.6 to 1.8 times too high for five of nine films with much La or Zr, and only 0.4 to 0.6 of the four highest measured constants, those of Nb₂O₅, SrTa₂O₆, LaLuO₃ and a bismuth borate.", "electronic_dielectric_constant": 3.71, "static_dielectric_constant": 17.5, "mean_born_charges_e": {"Al": 2.76, "Hf": 4.7, "La": 4.08, "O": -2.25}}, "run_times": ["r²SCAN+rVV10 relaxation, perturbation theory with a field and Allen–Feldman sums in our DFT code (101 atoms): 571 s on 16 vCPUs (AMD EPYC)."]}